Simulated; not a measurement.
{"material": "amorphous Si₆₀H₄₀ at 2.170 g/cm³", "nominal_atomic_percent": {"H": 40.0, "Si": 60.0}, "how_its_cells_were_made": "Learned potentials (NEPs) cooled 6 melts of about 140 atoms (starting temperature 1800 to 2000 K) at 62 to 280 K/ps, at the stated density. Of several coolings of each, the amorphous one of lowest energy was annealed by the learned potential PET-MAD. The amorphous ones were 6 from NEP89. VASP, in r²SCAN+rVV10 without spin, then relaxed each glass's atoms at 0 K. Springs hindered gas molecules from forming while it was hot. The density is an input. So fast a quench leaves far more dangling bonds than a real film has, and the composition may really crystallise or unmix.", "cells": 6, "density": {"method": "It's an input.", "g_per_cm3": 2.17}, "pressure": {"method": "The static pressure at that density, in r²SCAN+rVV10 by our DFT code.", "known_error": "It was within 1.5 GPa of VASP's in 19 films. It depends on the quench, and isn't a prediction of a deposited film's stress.", "gpa": 7.0}, "thermal_conductivity": {"method": "Calculated by the harmonic theory of Allen and Feldman, in r²SCAN+rVV10 without spin, by our plane-wave PAW DFT code. That relaxed each cell's atoms again at its volume, to 0.003 eV/Å, and found its force constants by perturbation theory, at 500 eV and the k-point (¼, ¼, ¼). They were interpolated to 4×4×4 wavevectors, with the long-ranged forces of the Born charges. Those forces are left out in cells 2 and 5, where the filled and empty levels at that k-point, which may be a defect's, lie within 0.5 eV, and the levels there are smeared by 0.05 eV. A mode's diffusivity sums its couplings to the others by the heat flux, and we gave that sum's delta function a Gaussian's standard deviation of 1.1 meV, which is four spacings of the lower half of the modes. The modes have Bose–Einstein statistics, and the structure is frozen at every temperature. Anharmonicity, the long free paths of sound waves, any electrons' heat and a film's interfaces are left out.", "known_error": "It failed its check, and can read far too low. For 17 films of silicon nitride, silicon and carbon at room temperature, it gave a median 0.7 of the measured value, and 0.4 to 1.0 for eight in ten. It told them apart no better than one constant does. Hydrogenated silicon came out at a third of the measured value, and a bulk diamond-like carbon at under a tenth. Three carbon films read 0.8 to 1.5 at room temperature, and 0.4 to 0.9 at 100 K.", "numerical_tests": "In tests on ten networks' cells, more k-points moved the value at 300 K by 1% or less, and the Born charges' forces by up to 3%. Twice the atoms raised silicon's by 11%. VASP's force constants, with our own sum, agreed within about 1% in one cell.", "cautions": ["Some of these results are doubtful; see the notes after them."], "at_300_k_w_per_m_k": 0.59, "its_standard_error_over_the_cells": 0.009, "by_cell_at_300_k_w_per_m_k": {"1": 0.599, "2": 0.576, "3": 0.554, "4": 0.596, "5": 0.598, "6": 0.616}, "thermal_diffusivity_at_300_k_mm2_per_s": 0.308, "by_temperature_w_per_m_k": {"100 K": 0.355, "150 K": 0.454, "200 K": 0.518, "250 K": 0.561, "300 K": 0.59, "400 K": 0.625, "500 K": 0.644, "600 K": 0.656}, "notes_on_the_results": {"cautions": ["In cells 2 and 4, halving or doubling the Gaussian changes the value at 100 K by 11 to 12%."]}}, "minimum_thermal_conductivity": {"method": "Cahill and Pohl's formula, for comparison, with the speeds of sound from Voigt's averages of VASP's r²SCAN+rVV10 elastic constants. For those a learned potential proposed how the ions follow a strain.", "known_error": "For 17 films, the value at 300 K was a median 0.75 of the measured one, and 0.55 to 1.5 for eight in ten. It told them apart no better than one constant does.", "longitudinal_and_transverse_speeds_km_per_s": [7.15, 3.92], "at_300_k_w_per_m_k": 1.2, "at_high_temperature_w_per_m_k": 1.5}, "thermodynamics": {"method": "Our harmonic sums over the same r²SCAN+rVV10 modes of our DFT code, at constant volume.", "known_error": "They weren't checked against measurements. They leave out anharmonicity, expansion, the glass transition and the configurational entropy.", "heat_capacity_j_per_g_k": {"100 K": 0.324, "150 K": 0.504, "200 K": 0.66, "250 K": 0.786, "300 K": 0.882, "400 K": 1.01, "500 K": 1.1, "600 K": 1.16}, "vibrational_entropy_at_300_k_j_per_k_and_mole_of_atoms": 14.6, "zero_point_energy_mev_per_atom": 122.0}, "vibrations": {"method": "Our sums over the same harmonic r²SCAN+rVV10 modes and Allen–Feldman diffusivities of our DFT code, with the cells pooled. A participation ratio is 1 where all atoms share a mode's energy equally.", "known_error": "They weren't checked against measurements. In four cells of various glasses, VASP's wavenumbers agreed within about 5 cm⁻¹ (root mean square). So small a cell describes the lowest band poorly, and overstates a localised mode's participation ratio.", "columns": ["per cent of the modes", "their mean diffusivity in mm²/s", "per cent of the conductivity at 300 K", "their mean participation ratio at Γ", "per cent of the infrared intensity at Γ, by the Born charges of cells 1, 3, 4 and 6"], "by_wavenumber_per_cm": {"0 to 200": [22.9, 0.563, 66.6, 0.35, 1.6], "200 to 400": [15.6, 0.256, 17.9, 0.27, 1.7], "400 to 600": [28.9, 0.127, 12.7, 0.27, 14.5], "600 to 800": [13.5, 0.084, 2.7, 0.09, 35.1], "800 to 1000": [5.6, 0.016, 0.1, 0.04, 13.7], "1000 to 1200": [0.1, 0.0, 0.0, 0.02, 0.2], "1600 to 1800": [0.1, 0.012, 0.0, 0.01, 2.7], "1800 to 2000": [0.3, 0.002, 0.0, 0.01, 1.1], "2000 to 2200": [6.7, 0.004, 0.0, 0.01, 19.5], "2200 to 2400": [6.2, 0.005, 0.0, 0.02, 9.9]}}, "dielectric_response": {"method": "Perturbation theory in r²SCAN+rVV10 by our DFT code, on a shifted 2×2×2 mesh, with the ions' part from the harmonic modes at Γ. One soft mode can dominate that part in a cell, so these are medians over cells 1, 3, 4 and 6.", "known_error": "These weren't checked against measurements, and defect levels in a quenched cell's gap can inflate them. In 16 cells the electronic constant was a median 7% above that of a method in VASP, and the static one 11%.", "electronic_dielectric_constant": 11.3, "static_dielectric_constant": 13.3, "mean_born_charges_e": {"H": -0.62, "Si": 0.41}}, "run_times": ["r²SCAN+rVV10 relaxation, perturbation theory with a field and Allen–Feldman sums in our DFT code, 4 runs (140 atoms): 1,845 to 2,548 s each on 16 vCPUs (AMD EPYC).", "r²SCAN+rVV10 relaxation, perturbation theory and Allen–Feldman sums in our DFT code, 2 runs (140 atoms): 1,491 to 1,582 s each on 16 vCPUs (AMD EPYC)."]}